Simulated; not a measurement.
{"formula": "Zn2Fe2OTe3", "space_group": "P-4m2", "property": "band gap and magnetic moments under pressure", "method": {"name": "r²SCAN, from cells of slightly less and more volume with the shape and atoms relaxed, at 0 K", "program": "dft", "known_error": "In our tests of r²SCAN on nine mostly stiff crystals without moments, the gap's dE/d ln V was on average 1.0 eV from the measured one and its dE/dP 7 meV per GPa, though a soft crystal's error per GPa can be many times that, and those tests say nothing of a magnet's slopes."}, "notes": ["The slopes leave out spin–orbit coupling, which can change them.", "The remaining notes are on the crystal's structure and ground state.", "r²SCAN can choose the wrong magnetic order, or give one to a crystal that really has none."], "caution": "The crystal's structure or ground state is in some doubt; see the notes after the results.", "structure": {"cell": {"a": 3.979, "c": 11.568}, "sites": [["Zn", "2g", 0, 0.5, 0.064], ["Fe", "2g", 0, 0.5, 0.6454], ["O", "1a", 0, 0, 0], ["Te", "1d", 0, 0, 0.5], ["Te", "2f", 0.5, 0.5, 0.21]], "relaxed_in": "r²SCAN", "starting_structure": "a calculated one, made by putting other elements into a structure from the Materials Project or the Crystallography Open Database and relaxing it with the learned potential PET-OMat"}, "values": {"gap_slope_with_pressure_meV_per_GPa": -23.7, "gap_slope_with_log_volume_eV": 1.4, "least_direct_gap_slope_with_log_volume_eV": 1.77, "log_moment_slope_with_log_volume": 0.4, "hydrostatic_bulk_modulus_GPa": 59.1}, "ground_state": {"method": "r²SCAN", "program": "dft", "energy_above_hull_meV_per_atom": 330, "band_gap_eV": 0.3, "band_gap_with_spin_orbit_eV": 0.3, "magnetic_order": "antiferromagnetic"}, "notes_on_the_results": {"notes": ["With 1% less and more volume (steps of 0.01 in ln V), and the shape and atoms relaxed, in the same magnetic order, the pressure changes by +0.60 and −0.58 GPa, which is a bulk modulus of 59.1 GPa. Each 1% of volume changes a by 0.37% and c by 0.25%.", "The r²SCAN gap changes by −14 meV when squeezed and by +14 meV when stretched, so dE/d ln V is 1.40 eV and dE/dP is −23.7 meV per GPa.", "The least direct gap changes by −18 meV when squeezed and by +17 meV when stretched, so its dE/d ln V is 1.77 eV and its dE/dP is −30.0 meV per GPa.", "The integral of the spin density's size, which is 0.87 μB per atom, changes by −0.40% when squeezed and by +0.39% when stretched, so d ln m/d ln V is 0.40.", "The remaining notes are on the crystal's structure and ground state.", "Without a U, the gap in r²SCAN of a compound with moments on an open d shell can be several times too narrow."]}, "run_times": {"this_property": ["r²SCAN relaxation in a fixed cell, 6 runs (16 atoms, 100 k-points, spin-polarised): from 35 s (2 steps) to 58 s (4 steps) on 16 vCPUs (AMD EPYC), summing to 4.6 min.", "r²SCAN single point with band energies, 3 runs (16 atoms, 100 k-points, bands at 31 k-points, spin-polarised): 31 to 35 s each on 16 vCPUs (AMD EPYC), summing to 97 s.", "Together these used 1.7 vCPU-hours."]}}